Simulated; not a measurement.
{"formula": "Ho3Tl5", "space_group": "Cmcm", "property": "Bader charges", "method": {"name": "r²SCAN, with Bader's analysis of the density", "program": "our DFT code", "known_error": "In our tests on ten compounds of lanthanides with 4f in the core, our DFT code's charge on the lanthanide was 0.03 to 0.08 e higher than VASP's, and no other element's differed by more."}, "notes": ["Sites are numbered by element in the order of the structure's list, and are given only where an element's atoms differ by 0.05 e or more.", "A Bader charge is not an oxidation state: in a salt it's usually smaller, and in an alloy it also counts how the atoms share the space.", "Our own script averages the atoms' charges, and gives any maximum of the density on a bond between two like atoms of a non-metal or metalloid to those atoms.", "Electrons between the atoms, as in an electride, count as an atom's unless the density has a maximum there.", "The values leave out spin–orbit coupling.", "The remaining notes are on the crystal's structure and ground state.", "Ho is calculated as trivalent, with its 4f electrons held in the core, so their moment and levels are left out. Its PAW file is pslibrary's, regenerated with an added f projector that was set by agreement with VASP.", "The ground state's values with spin–orbit coupling are our DFT code's without it, plus the changes that VASP finds in r²SCAN, since our DFT code can't add it with our PAW files that hold 4f electrons in the core."], "structure": {"cell": {"a": 9.955, "b": 8.057, "c": 10.424}, "sites": [["Ho", "4c", 0, 0.1147, 0.25], ["Ho", "8e", 0.2946, 0, 0], ["Tl", "4c", 0, 0.5032, 0.25], ["Tl", "8f", 0, 0.197, 0.5373], ["Tl", "8g", 0.2212, 0.7922, 0.25]], "relaxed_in": "r²SCAN", "starting_structure": "a calculated one from the Materials Project"}, "values": {"mean_charges_e": {"Ho": 1.48, "Tl": -0.89}, "charges_of_unlike_sites_e": {"Tl1": -0.63, "Tl2": -0.95, "Tl3": -0.95}, "mean_basin_volumes_Å3": {"Ho": 18.9, "Tl": 30.5}}, "ground_state": {"method": "r²SCAN", "program": "our DFT code", "energy_above_hull_meV_per_atom": 0, "magnetic_order_without_4f_moments": "none"}, "run_times": {"this_property": ["Our DFT code, r²SCAN single point with Bader charges (16 atoms, 216 k-points): 18 s on 16 vCPUs (AMD EPYC)."]}}